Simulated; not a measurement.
{"material": "amorphous SiO₂/largely crystalline HfO₂ with an oxide layer of 75% Sr and 25% Eu", "family": "dipole layers between amorphous silica and largely crystalline hafnia", "design": {"dopant": "Eu", "codopant": "Sr", "share": 75}, "added_cations_1e14_per_cm2": {"Eu": 1.81, "Sr": 5.44}, "method": "Learned potentials made this structure. NEP89 quenched the two films, and PET-MAD relaxed them, and then, with every mass set to 25 u, melted the middle of the stack at 5000 K, held it at 3200 K for 4.5 ps, cooled it to 1400 K in 9 ps and then to 100 K, and relaxed it. r²SCAN in VASP at 420 eV (PAW, Γ point, dipole correction) then relaxed it for up to 12 steps, towards 0.12 eV/Å. Atoms tagged 0 stayed where the potentials put them, and those tagged 2 moved as one body. A threshold shift is the vacuum step of a blank, which is the same stack with a layer of HfO₂, less this stack's. The learned potential is poor for open 4f shells, so it melted Y in place of Eu, and only the DFT relaxation tells the two apart. There Eu is trivalent, with its 4f electrons held in the core, so their levels are left out of the gap. Our DFT code has no PAW file of Eu, Gd or Yb with 4f in the core, so VASP calculated these cells. The undoped ones are our DFT code's.", "check_against_measurements": "This method missed its check: for six elements, differences between mean shifts were 0.32 V off, where 0.25 was allowed and predicting no change gives 0.44. That supports a large change's direction, and not its size. The other quantities are unchecked. No measured shift was compared for Eu. Measured with Sr alone, in other stacks: the most negative of five caps of unknown dose (Kirsch et al., Applied Physics Letters, 2008), whose shifts were 0.25 to 0.6 V in size (Sivasubramani et al., VLSI Symposium 2007).", "limits": "There is no silicon channel, gate metal or fixed charge, and the layer was put at the interface by hand. The potentials have no explicit long-range electrostatics. PET-MAD's energies favour large dipoles more than r²SCAN's do, so it probably exaggerates differences between layers. The slab's free faces can set its gap. The melt's height is fixed by an assumed volume for each oxide, which the added thickness mostly repeats.", "note": "This is one small glass. Its step scatters from glass to glass by 0.6 to 1.2 V, depending on the layer, so only the mean of many is a prediction. A state's shares are of its weight inside VASP's PAW spheres, and another division would give other shares.", "zero_of_the_shifts": "The blank only adds HfO₂ to HfO₂, which should shift nothing, yet its vacuum step lies 0.26 ± 0.05 V from that of the stack with no layer, for an unknown cause. So the zero of these shifts is unsure by about that much, and those from the blank were mostly more negative than the measured ones.", "threshold_shift_of_all_cells_V": {"mean": -1.008, "standard_error": 0.083, "cells": 128, "mean_from_the_stack_with_no_layer": -0.743}, "r2SCAN": {"vacuum_step_hafnia_less_silica_eV": -1.064, "slab_gap_eV": 3.284, "highest_filled_state_shares": {"O": 0.97, "Si": 0.0, "Hf": 0.0, "Eu": 0.0, "Sr": 0.02}, "lowest_empty_state_shares": {"O": 0.14, "Si": 0.0, "Hf": 0.86, "Eu": 0.0, "Sr": 0.0}, "threshold_shift_V": -0.563, "largest_force_left_eV_per_angstrom": 0.147, "dopants": {"Eu": {"effective_coordination_number": 6.61, "oxygen_bond_angstrom": 2.373, "share_of_its_oxygens_on_Si": 0.36, "share_of_its_oxygens_on_Hf": 0.73}, "Sr": {"effective_coordination_number": 5.06, "oxygen_bond_angstrom": 2.509, "share_of_its_oxygens_on_Si": 0.73, "share_of_its_oxygens_on_Hf": 0.46}}, "Si_O_Si_bridges": 40, "oxygens_on_one_Si": 16, "O_O_bonds": 0}, "structure_from_the_learned_potentials": {"cell_angstrom": [10.5, 10.5, 29.0], "elements": "O O O Si O Si Si Si O O O O O O Si O Si Si O O O O O O Si O Si O O Si Si Si O Si O O O Si Si O O O O O O O O Si O O O Si O Si O O O O O O Si O Si O Si O Si O Si O Si O O O O O O O Hf O O O O O O Hf Hf Hf O Hf O Hf O O Hf O O O O O O O O O O Hf O O Hf O O O O Hf O Hf Hf O O O O Hf O Hf O O Hf O O O Hf Hf O O Hf Hf Hf Hf O Hf Hf O O Hf Eu O O Sr O Eu Sr O Sr Sr O Sr Sr O O O O", "tags": "10100011111111100111100011000101010111110011101110101110000000100111000011211211212212221111122212121121122211221111222221211221111121222221222111111111111111111", "positions_angstrom": [[5.952, 9.736, 9.837], [4.009, 0.845, 5.635], [1.311, 2.605, 11.678], [4.506, 9.771, 5.75], [3.148, 3.468, 6.102], [2.521, 4.906, 6.699], [3.048, 4.785, 9.669], [8.612, 3.041, 9.092], [5.389, 0.475, 12.349], [10.39, 6.292, 13.727], [9.764, 2.749, 10.211], [3.53, 7.628, 13.823], [4.754, 1.442, 14.78], [8.147, 2.125, 14.022], [4.989, 1.812, 13.235], [4.399, 2.02, 7.995], [7.486, 9.611, 5.941], [4.462, 2.194, 9.593], [3.591, 2.374, 12.666], [2.043, 0.236, 12.383], [7.814, 0.555, 11.656], [7.993, 0.663, 5.8], [10.472, 0.589, 6.185], [8.596, 8.468, 5.527], [6.312, 0.397, 10.974], [5.101, 6.149, 15.503], [9.773, 7.464, 6.083], [3.448, 8.718, 5.039], [9.188, 4.302, 8.212], [2.554, 1.61, 11.692], [3.411, 1.947, 6.698], [9.907, 4.862, 13.103], [0.634, 7.739, 5.194], [5.065, 7.401, 14.38], [2.069, 1.305, 7.356], [1.225, 9.167, 14.192], [6.974, 4.208, 15.315], [8.429, 0.653, 13.197], [7.335, 3.569, 13.85], [7.337, 3.738, 9.679], [2.666, 6.396, 5.991], [0.243, 10.16, 8.58], [8.982, 8.231, 9.927], [3.254, 1.29, 10.264], [4.192, 3.716, 10.041], [9.349, 5.873, 6.01], [5.874, 1.711, 10.154], [1.056, 0.198, 13.695], [1.138, 8.116, 9.904], [8.902, 1.745, 8.078], [7.875, 10.01, 14.144], [9.834, 4.478, 6.724], [3.101, 6.08, 10.571], [0.504, 3.599, 10.723], [10.47, 4.916, 11.552], [1.863, 9.152, 6.879], [10.144, 7.732, 7.66], [6.03, 9.548, 5.168], [9.42, 3.087, 5.919], [0.948, 4.583, 6.873], [9.185, 1.55, 6.478], [3.348, 5.159, 8.056], [5.732, 4.825, 16.221], [7.209, 9.273, 7.504], [2.166, 7.961, 5.765], [1.56, 4.114, 9.612], [10.303, 8.59, 9.12], [8.249, 4.687, 13.071], [1.078, 0.036, 7.24], [4.611, 9.432, 7.348], [5.838, 8.989, 8.302], [5.655, 7.423, 8.691], [8.584, 9.143, 18.692], [2.932, 4.274, 19.745], [1.639, 4.212, 23.909], [2.426, 7.523, 16.434], [8.079, 3.836, 19.324], [4.078, 0.703, 23.959], [9.727, 0.558, 18.579], [5.752, 4.18, 20.34], [1.674, 2.465, 21.952], [9.738, 4.44, 16.638], [1.638, 0.712, 23.905], [6.891, 7.706, 23.91], [2.976, 0.553, 19.921], [5.516, 4.206, 22.436], [0.268, 4.208, 22.433], [8.184, 5.955, 23.533], [0.818, 5.963, 18.25], [6.738, 2.425, 19.787], [6.181, 5.447, 17.711], [1.989, 5.963, 19.91], [3.001, 2.196, 18.021], [4.081, 4.205, 23.96], [5.516, 0.704, 22.436], [9.329, 0.708, 23.961], [3.005, 7.731, 19.557], [1.676, 9.456, 21.951], [0.485, 0.682, 20.316], [9.332, 4.207, 23.959], [5.753, 9.637, 18.207], [0.485, 7.728, 20.305], [9.647, 2.459, 22.143], [0.479, 4.255, 20.318], [1.598, 1.146, 14.921], [8.182, 9.454, 23.535], [9.652, 9.46, 22.146], [4.399, 2.454, 22.146], [6.95, 9.542, 19.789], [3.502, 10.469, 16.778], [6.926, 5.957, 21.95], [9.65, 5.957, 22.14], [9.058, 1.027, 16.807], [3.19, 2.353, 16.031], [6.184, 7.593, 20.054], [9.828, 4.424, 18.586], [8.181, 2.456, 23.536], [4.401, 9.454, 22.143], [6.927, 9.451, 21.952], [6.891, 4.209, 23.906], [1.64, 7.705, 23.903], [4.372, 0.671, 18.483], [1.677, 5.953, 21.947], [9.986, 7.728, 18.279], [0.014, 3.701, 13.959], [4.401, 5.954, 22.143], [0.265, 0.71, 22.436], [5.635, 0.652, 20.339], [0.647, 9.514, 18.253], [5.844, 1.959, 18.076], [1.812, 9.376, 19.903], [1.864, 2.529, 19.728], [9.332, 7.705, 23.956], [0.247, 2.481, 18.398], [0.268, 7.706, 22.431], [5.519, 7.704, 22.436], [2.932, 5.954, 23.532], [2.931, 2.456, 23.534], [4.081, 7.704, 23.96], [6.914, 5.692, 19.64], [2.932, 9.453, 23.534], [6.924, 2.455, 21.953], [6.888, 0.705, 23.906], [2.936, 9.006, 15.377], [10.323, 2.529, 15.716], [8.12, 0.895, 19.742], [5.044, 8.691, 15.451], [4.647, 7.507, 17.696], [9.821, 7.379, 16.399], [0.877, 5.816, 15.874], [6.665, 0.359, 16.046], [10.065, 0.613, 13.22], [3.2, 7.739, 8.893], [7.538, 6.208, 9.721], [6.303, 7.263, 13.432], [8.443, 7.695, 14.322], [1.634, 7.34, 12.131], [8.766, 6.256, 19.057], [6.014, 3.083, 13.061], [1.798, 3.706, 15.958], [4.571, 3.746, 16.279]]}, "structure_after_r2SCAN": {"cell_angstrom": [10.5, 10.5, 29.0], "elements": "O O O Si O Si Si Si O O O O O O Si O Si Si O O O O O O Si O Si O O Si Si Si O Si O O O Si Si O O O O O O O O Si O O O Si O Si O O O O O O Si O Si O Si O Si O Si O Si O O O O O O O Hf O O O O O O Hf Hf Hf O Hf O Hf O O Hf O O O O O O O O O O Hf O O Hf O O O O Hf O Hf Hf O O O O Hf O Hf O O Hf O O O Hf Hf O O Hf Hf Hf Hf O Hf Hf O O Hf Eu O O Sr O Eu Sr O Sr Sr O Sr Sr O O O O", "tags": "10100011111111100111100011000101010111110011101110101110000000100111000011211211212212221111122212121121122211221111222221211221111121222221222111111111111111111", "positions_angstrom": [[5.874, 9.702, 9.786], [4.009, 0.845, 5.635], [1.209, 2.246, 11.503], [4.506, 9.771, 5.75], [3.148, 3.468, 6.102], [2.521, 4.906, 6.699], [2.989, 4.693, 9.634], [8.515, 3.039, 9.031], [5.257, 0.093, 12.272], [10.146, 5.87, 13.759], [9.585, 2.723, 10.218], [3.411, 6.929, 13.693], [4.556, 0.801, 14.735], [8.104, 1.614, 14.031], [4.815, 1.338, 13.25], [4.399, 2.02, 7.995], [7.486, 9.611, 5.941], [4.436, 2.099, 9.604], [3.44, 1.971, 12.682], [1.933, -0.138, 12.197], [7.738, 0.318, 11.627], [7.993, 0.663, 5.8], [10.472, 0.589, 6.185], [8.596, 8.468, 5.527], [6.238, 0.26, 10.966], [4.876, 5.384, 15.391], [9.773, 7.464, 6.083], [3.448, 8.718, 5.039], [9.188, 4.302, 8.212], [2.465, 1.276, 11.596], [3.411, 1.947, 6.698], [9.792, 4.415, 13.134], [0.634, 7.739, 5.194], [4.922, 6.66, 14.299], [2.069, 1.305, 7.356], [1.186, 8.616, 13.954], [6.824, 3.573, 15.341], [8.332, 0.179, 13.149], [7.238, 3.024, 13.867], [7.172, 3.7, 9.476], [2.666, 6.396, 5.991], [0.243, 10.16, 8.58], [8.923, 8.238, 9.893], [3.257, 1.084, 10.19], [4.068, 3.589, 10.076], [9.349, 5.873, 6.01], [5.826, 1.648, 10.259], [1.017, -0.331, 13.533], [1.073, 8.048, 9.928], [8.902, 1.745, 8.078], [7.69, 9.504, 13.99], [9.834, 4.478, 6.724], [3.038, 5.979, 10.543], [0.457, 3.376, 10.665], [10.499, 4.602, 11.652], [1.863, 9.152, 6.879], [10.144, 7.732, 7.66], [6.03, 9.548, 5.168], [9.42, 3.087, 5.919], [0.948, 4.583, 6.873], [9.185, 1.55, 6.478], [3.348, 5.159, 8.056], [5.502, 4.091, 16.162], [7.209, 9.273, 7.504], [2.166, 7.961, 5.765], [1.494, 4.0, 9.589], [10.273, 8.584, 9.125], [8.166, 4.106, 13.068], [1.078, 0.036, 7.24], [4.611, 9.432, 7.348], [5.838, 8.989, 8.302], [5.655, 7.423, 8.691], [8.195, 8.141, 18.677], [2.535, 3.268, 19.727], [1.248, 3.174, 23.831], [2.164, 6.744, 16.266], [7.673, 2.835, 19.185], [3.687, -0.335, 23.881], [9.356, -0.446, 18.499], [5.39, 3.174, 20.274], [1.284, 1.428, 21.874], [9.39, 3.496, 16.621], [1.247, -0.326, 23.827], [6.5, 6.669, 23.832], [2.578, -0.495, 19.809], [5.125, 3.169, 22.358], [-0.123, 3.171, 22.355], [7.793, 4.918, 23.455], [0.434, 5.004, 18.215], [6.372, 1.432, 19.715], [5.86, 4.659, 17.681], [1.604, 4.954, 19.854], [2.698, 1.265, 18.027], [3.69, 3.167, 23.882], [5.125, -0.333, 22.359], [8.938, -0.33, 23.883], [2.601, 6.717, 19.496], [1.286, 8.419, 21.873], [0.084, -0.352, 20.254], [8.941, 3.169, 23.881], [5.374, 8.669, 18.158], [0.103, 6.71, 20.26], [9.256, 1.422, 22.065], [0.094, 3.235, 20.256], [1.522, 0.551, 14.801], [7.791, 8.417, 23.457], [9.261, 8.422, 22.068], [4.008, 1.417, 22.068], [6.557, 8.552, 19.729], [3.258, 9.665, 16.627], [6.535, 4.92, 21.872], [9.259, 4.92, 22.062], [8.762, 0.048, 16.718], [2.982, 1.594, 16.065], [5.787, 6.599, 20.012], [9.452, 3.435, 18.543], [7.79, 1.419, 23.458], [4.01, 8.416, 22.065], [6.536, 8.414, 21.874], [6.5, 3.171, 23.828], [1.249, 6.668, 23.825], [4.014, -0.292, 18.424], [1.286, 4.916, 21.869], [9.576, 6.728, 18.301], [-0.009, 3.337, 14.061], [4.01, 4.917, 22.065], [-0.126, -0.327, 22.358], [5.245, -0.337, 20.27], [0.25, 8.496, 18.211], [5.473, 0.999, 18.002], [1.414, 8.363, 19.842], [1.482, 1.525, 19.665], [8.941, 6.668, 23.878], [-0.114, 1.477, 18.348], [-0.123, 6.668, 22.353], [5.128, 6.667, 22.358], [2.541, 4.916, 23.454], [2.54, 1.419, 23.456], [3.69, 6.666, 23.882], [6.545, 4.708, 19.608], [2.541, 8.416, 23.456], [6.533, 1.418, 21.875], [6.497, -0.332, 23.828], [2.768, 8.213, 15.239], [10.074, 1.67, 15.623], [7.721, -0.1, 19.618], [4.868, 7.917, 15.407], [4.269, 6.589, 17.653], [9.42, 6.463, 16.423], [0.593, 4.958, 15.816], [6.33, -0.473, 15.968], [9.974, 0.096, 13.224], [3.202, 7.776, 9.014], [7.513, 6.182, 9.567], [6.208, 6.573, 13.409], [8.266, 7.208, 14.393], [1.394, 6.882, 12.063], [8.403, 5.237, 19.075], [5.899, 2.553, 13.111], [1.552, 2.871, 16.114], [4.348, 3.006, 16.241]]}, "run_times": ["melt and quench of 2 cells with the learned potential PET-MAD, 64 runs (161 atoms): 1,931 to 5,747 s each on 4 vCPUs (AMD EPYC, Intel Xeon).", "r²SCAN relaxation in VASP, 128 runs (161 atoms): 1,063 to 5,224 s each on 16 vCPUs (AMD EPYC, Intel Xeon).", "HSE06 single point in VASP, 4 runs (161 atoms): 1,303 to 2,457 s each on 16 vCPUs (AMD EPYC, Intel Xeon)."]}